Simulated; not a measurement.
{"formula": "RbNiSbF6", "space_group": "P3", "property": "magnetic ground state among collinear orders", "method": {"name": "r²SCAN+U (U = 2.4 eV on Ni)", "program": "dft", "known_error": "On oxides and halides with a U in our tests, it told rightly whether a magnet has a net moment or is an antiferromagnet in 158 of 184, missed measured ordered moments by 0.3 μB on average, and gave an order to 10 of 11 that really have none. Its competing phases and elements may have used any of our builds. Put on one zero, their energies agreed within 0.13 meV per atom in nine of ten, but about one magnetic run in fifty ended in another state."}, "notes": ["The moments are spins alone, and a site's is that within a sphere whose radius is about 0.4 of its atom's shortest bond.", "A label such as F1 counts that element's sites, in the structure's order.", "The values with spin–orbit coupling rest on a further run, with no atom moved and the spins started along c. All the others leave it out.", "In our tests on five chlorides and bromides, the gap in r²SCAN with a U was up to 1.5 eV too narrow. We have tested no fluoride, whose gap may be several eV too narrow."], "caution": "Some of these results are doubtful; see the notes after them.", "structure": {"cell": {"a": 5.658, "c": 5.545}, "sites": [["Rb", "1a", 0, 0, 0], ["Ni", "1b", "1/3", "2/3", 0.4376], ["Sb", "1c", "2/3", "1/3", 0.5046], ["F", "3d", 0.0677, 0.3429, 0.6157], ["F", "3d", 0.4429, 0.4147, 0.2546]], "relaxed_in": "r²SCAN+U (U = 2.4 eV on Ni)", "starting_structure": "a calculated one from the Alexandria database"}, "values": {"magnetic_order": "ferromagnetic", "kind_of_order_is_decided_in_this_method": false, "net_moment_μB_per_formula_unit": 2.0, "magnetisation_T": 0.15, "site_moments_μB": {"Ni": 1.73, "F1": 0.04}, "with_spin_orbit": {"sizes_of_spin_moments_μB": {"Ni": 1.73}, "net_spin_moment_μB_per_formula_unit": 2.0}, "without_it_on_the_same_k_points": {"sizes_of_spin_moments_μB": {"Ni": 1.73}, "net_spin_moment_μB_per_formula_unit": 2.0}, "list_of_orders": [{"order": "spins opposed in all of the Ni–Ni pairs at 5.54 Å and 2/3 at 5.66 Å", "energy_meV_per_magnetic_atom": -0.1}, {"order": "spins opposed in none of the Ni–Ni pairs at 5.54 Å and 2/3 at 5.66 Å", "energy_meV_per_magnetic_atom": -0.1}, {"order": "parallel spins", "energy_meV_per_magnetic_atom": 0}, {"order": "spins opposed in all of the Ni–Ni pairs at 5.54 Å and none at 5.66 Å", "energy_meV_per_magnetic_atom": 0.0}]}, "ground_state": {"method": "r²SCAN+U", "program": "dft", "energy_above_hull_meV_per_atom": 88}, "notes_on_the_results": {"notes": ["By their coarse meshes of k-points, the list's energies can be several meV off.", "The lowest orders that were compared lie within 1 meV per magnetic atom of each other, so in this method the crystal would order only below about 10 K, if at all, unless other pairs of spins couple more strongly.", "The magnetic order is undecided, since the lowest states are too close to rank with confidence. One of them has opposed spins and no net moment, and the values are for another.", "No state is clearly lower than this one, of those found from five collinear starts. The list's distances and energies, per Ni, are from rougher runs with fewer k-points, on the structure relaxed from parallel spins. With the full k-points, and relaxed only where that promised a gain, the best other state lies 0.1 meV per Ni lower. That is so slight that parallel spins are shown by convention. The gap depends on the order: in r²SCAN+U and on the same k-points, another state, with opposed spins and no net moment, has a gap that is 0.09 eV wider. The list leaves out the state without moments, which lies at +3037."]}}